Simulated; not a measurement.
{"formula": "Rb2CaCdAs2", "space_group": "P-4m2", "property": "orbital make-up of the electronic states", "method": {"name": "r²SCAN+rVV10, with Löwdin's projections of the states", "program": "our DFT code", "known_error": "In our tests on 61 crystals, our DFT code and VASP agreed within 0.05 eV on a centre and 1 point on a share nine times in ten, but another choice of orbitals often changes a share by 10 to 60% of itself, and typically moves a centre by 0.1 eV, or by 0.3 for an early metal's d and 0.7 for a metal's p."}, "notes": ["Our DFT code projects the states on free atoms' orbitals, made orthogonal by Löwdin's method, and our own script averages over energy, so counts and shares are approximate.", "A shell's centre is the mean energy of the middle 80% of its filled states, over all its element's atoms, and its marks are the means around their 10% and 90% points. Its count includes its share of the bonds, so a formally empty shell has one too.", "In our tests against measurement (in arXiv:1505.05245 and arXiv:2007.11150), r²SCAN put the d states of Zn and Cd 1.6 to 3.2 eV too high.", "Energies are from the valence-band top, and states are counted down to −17 eV. A shell may have gaps between its marks, so its centre is a mean and needn't be a level. Weight in a distant band can pull a mark far out, and the centre too.", "The shares of the highest filled and the lowest empty state are means over any states that are degenerate with them. Those within 0.3 eV can differ, since a flatter band nearby can outweigh that state.", "The empty d shell of Ca is projected on for the shares, and not for the counts.", "The d shell of Ca is wide enough to take in part of the neighbours' states, so its weight in the filled states can be too high.", "These states are calculated without spin–orbit coupling, which would split Rb 4p."], "caution": "Some of these results are doubtful; see the notes after them.", "structure": {"cell": {"a": 4.782, "c": 8.101}, "sites": [["Rb", "2g", 0, 0.5, 0.3605], ["Ca", "1a", 0, 0, 0], ["Cd", "1b", 0.5, 0.5, 0], ["As", "2g", 0, 0.5, 0.8036]], "relaxed_in": "r²SCAN+rVV10", "starting_structure": "a calculated one from the Open Quantum Materials Database"}, "values": {"filled_shells": {"Rb 4p": {"electrons_per_atom": 6.0, "centre_eV": -11.65, "lower_mark_eV": -11.8, "upper_mark_eV": -11.5}, "Cd 4d": {"electrons_per_atom": 10.0, "centre_eV": -8.07, "lower_mark_eV": -8.6, "upper_mark_eV": -7.7}, "As 4s": {"electrons_per_atom": 1.8, "centre_eV": -9.23, "lower_mark_eV": -9.6, "upper_mark_eV": -6.9}, "As 4p": {"electrons_per_atom": 4.8, "centre_eV": -0.91, "lower_mark_eV": -2.6, "upper_mark_eV": -0.2}}, "shares_within_0.3_eV_of_the_valence_band_top_percent": {"As 4p": 83, "Ca 3d": 11, "Cd 4d": 1, "the rest": 5}, "shares_within_0.3_eV_of_the_conduction_band_bottom_percent": {"As 4s": 19, "As 4p": 17, "Ca 3d": 1, "the rest": 62}, "shares_of_the_highest_filled_state_percent": {"As 4p": 79, "Ca 3d": 17, "Cd 4d": 2, "the rest": 2}, "shares_of_the_lowest_empty_state_percent": {"As 4s": 22, "As 4p": 10, "the rest": 67}}, "ground_state": {"method": "r²SCAN+rVV10", "program": "our DFT code", "energy_above_hull_meV_per_atom": 0, "magnetic_order": "none"}, "notes_on_the_results": {"notes": ["The highest energy at which Rb 4p holds most of the states is −11.47 eV, and the next band begins 1.65 eV above that.", "At the conduction-band bottom the band is so light that few k-points lie near it, so the shares within 0.3 eV of it may be off by 10 points.", "The rest of the states lies in shells that aren't named, such as most elements' outer s, or in no orbital, as between the atoms. At the conduction-band bottom it is so large that the named shells are a poor description. Most metals' empty p shells aren't projected on, so their neighbours' counts and shares take in part of that weight.", "The remaining notes are on the crystal's structure and ground state.", "At its size, the gap in r²SCAN+rVV10 is typically 20 to 40% too narrow, by our tests, and can be under half the real one."]}, "run_times": {"this_property": ["Our DFT code, r²SCAN+rVV10 single point with density of states, 2 runs (6 atoms, 108 k-points, 1,008-point k-mesh for the density of states): 13 to 22 s each on 16 vCPUs.", "Of these, the runs added for the analysis of the shells (methods run: r²SCAN+rVV10) used 5.9 vCPU-minutes.", "Of these, the runs added for the analysis of the band edges (methods run: r²SCAN+rVV10) used 3.5 vCPU-minutes.", "A calculation may also rest on runs that weren't added for it."]}}